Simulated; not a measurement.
{"formula": "Cd3AsI3", "space_group": "Pm", "property": "Bader charges", "method": {"name": "r²SCAN+rVV10, with Bader's analysis of the density", "program": "our DFT code", "known_error": "In our tests on over 100 crystals, our DFT code's and VASP's mean charges of an element differed by 0.01 e in the median, and by about 0.3 e at most, in perchlorates, where our DFT code's match a calculation with all the electrons."}, "notes": ["Sites are numbered by element in the order of the structure's list, and are given only where an element's atoms differ by 0.05 e or more.", "A Bader charge is not an oxidation state: in a salt it's usually smaller, and in an alloy it also counts how the atoms share the space.", "Our own script averages the atoms' charges, and gives any maximum of the density on a bond between two like atoms of a non-metal or metalloid to those atoms.", "The values leave out spin–orbit coupling.", "The remaining notes are on the crystal's structure and ground state.", "The gap in r²SCAN+rVV10 is typically 20 to 30% too narrow, by our tests."], "values": {"mean_charges_e": {"Cd": 0.68, "As": -0.71, "I": -0.45}, "charges_of_unlike_sites_e": {"Cd1": 0.69, "Cd2": 0.72, "Cd3": 0.65}, "mean_basin_volumes_Å3": {"Cd": 24.1, "As": 33.2, "I": 49.8}}, "structure": {"cell": {"a": 7.355, "b": 4.53, "c": 7.696, "beta": 90.32}, "sites": [["Cd", "1a", 0, 0, 0], ["Cd", "1a", 0.4744, 0, 0.7452], ["Cd", "1b", 0.0367, 0.5, 0.5704], ["As", "1a", 0.1307, 0, 0.6947], ["I", "1a", 0.6283, 0, 0.0808], ["I", "1b", 0.1459, 0.5, 0.2007], ["I", "1b", 0.632, 0.5, 0.5522]], "relaxed_in": "r²SCAN+rVV10", "starting_structure": "a calculated one from the Materials Project"}, "ground_state": {"method": "r²SCAN+rVV10", "program": "our DFT code", "energy_above_hull_meV_per_atom": 15, "magnetic_order": "none"}, "run_times": {"this_property": ["Our DFT code, r²SCAN+rVV10 single point with Bader charges (7 atoms, 144 k-points): 66 s on 4 vCPUs (Intel Xeon)."]}}